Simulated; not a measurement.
{"material": "amorphous B₄₈N₃₉C₁₃ at 3.109 g/cm³", "nominal_atomic_percent": {"B": 48.0, "C": 13.0, "N": 39.0}, "how_its_cells_were_made": "Learned potentials (NEPs) cooled 6 melts of about 100 atoms (starting temperature 4700 to 5800 K) at 10 to 50 K/ps, at the stated density. Of several coolings of each, the amorphous one of lowest energy was annealed by the learned potential PET-MAD. The amorphous ones were 4 from NEP89. VASP, in r²SCAN+rVV10 without spin, then relaxed each glass's atoms at 0 K. Springs hindered gas molecules from forming while it was hot. The density is an input. So fast a quench leaves far more dangling bonds than a real film has, and the composition may really crystallise or unmix.", "cell": "Number 1 of 4. One cell's values scatter about the glass's.", "atoms_in_the_cell": {"B": 47, "C": 13, "N": 39}, "structure": {"method": "A learned potential's quench, last relaxed in r²SCAN+rVV10 by our DFT code.", "cubic_cell_side_angstrom": 8.647, "positions_angstrom": {"B": [[6.82, 6.59, 4.37], [4.2, 8.54, 3.82], [1.12, 3.22, 4.3], [7.19, 8.36, 7.88], [4.69, 2.1, 2.62], [1.84, 3.54, 1.49], [8.05, 5.75, 6.56], [2.87, 4.9, 3.44], [4.51, 8.42, 1.4], [8.5, 1.32, 3.81], [8.16, 2.21, 6.4], [2.51, 7.52, 1.96], [3.13, 3.92, 5.53], [0.72, 2.13, 0.49], [2.99, 4.25, 7.85], [5.36, 4.4, 5.92], [0.6, 6.28, 5.1], [2.18, 1.96, 6.89], [6.49, 3.81, 1.61], [4.21, 5.56, 4.24], [5.32, 3.53, 8.29], [4.1, 4.45, 1.42], [1.67, 6.37, 7.57], [8.51, 4.88, 0.2], [6.54, 0.32, 5.28], [5.86, 4.34, 3.44], [1.76, 5.96, 1.73], [0.1, 7.21, 0.86], [8.36, 4.51, 2.15], [4.84, 7.35, 6.0], [2.98, 8.59, 8.01], [3.89, 6.47, 8.58], [7.19, 3.3, 7.45], [7.6, 4.08, 4.64], [5.35, 2.38, 4.96], [3.58, 2.03, 0.43], [6.12, 1.47, 0.66], [4.97, 6.64, 2.37], [3.09, 1.74, 4.69], [0.57, 8.26, 3.42], [0.82, 0.2, 7.73], [6.17, 6.19, 0.73], [0.67, 0.39, 5.11], [2.42, 8.19, 5.7], [5.07, 1.07, 7.16], [2.08, 1.35, 2.59], [0.81, 4.21, 6.54]], "C": [[7.09, 7.05, 6.9], [8.45, 6.83, 2.36], [5.83, 1.74, 3.58], [8.36, 0.98, 1.04], [7.24, 2.01, 3.09], [7.59, 7.46, 3.22], [5.59, 5.89, 3.59], [8.42, 8.49, 0.15], [6.66, 8.4, 2.55], [1.89, 7.9, 7.19], [7.26, 1.05, 1.9], [6.07, 6.61, 7.83], [7.44, 3.57, 2.98]], "N": [[2.87, 5.6, 7.99], [5.88, 7.63, 1.6], [5.87, 4.02, 7.16], [0.98, 5.72, 6.37], [2.2, 3.53, 6.83], [0.14, 3.35, 5.44], [3.82, 7.92, 5.2], [4.13, 5.05, 5.58], [7.19, 5.12, 1.1], [0.53, 3.67, 0.96], [4.69, 5.78, 1.06], [5.64, 1.3, 5.93], [2.64, 4.66, 1.95], [1.1, 7.61, 4.76], [3.45, 1.33, 3.36], [3.96, 3.53, 0.11], [8.21, 4.45, 7.47], [2.22, 2.13, 1.2], [6.1, 0.58, 8.1], [1.55, 8.62, 2.37], [1.03, 2.16, 3.41], [5.82, 0.3, 3.76], [0.88, 1.69, 7.63], [0.55, 5.68, 2.65], [3.51, 1.31, 7.68], [3.47, 7.87, 0.46], [4.99, 3.65, 2.34], [6.34, 7.47, 5.67], [3.91, 2.69, 5.26], [4.86, 6.82, 7.41], [0.79, 6.11, 0.25], [2.03, 1.1, 5.53], [6.46, 2.91, 0.35], [7.85, 5.61, 4.98], [6.12, 3.79, 4.88], [4.69, 1.33, 1.28], [2.17, 4.18, 4.38], [8.02, 0.96, 5.49], [3.89, 7.71, 2.64]]}}, "density": {"method": "It's an input.", "g_per_cm3": 3.11}, "pressure": {"method": "The static pressure at that density, in r²SCAN+rVV10 by our DFT code.", "known_error": "It was within 1.5 GPa of VASP's in 19 films. It depends on the quench, and isn't a prediction of a deposited film's stress.", "caution": "Some of these results are doubtful; see the notes after them.", "gpa": 10.8, "notes_on_the_results": {"caution": ["At this density the quenched network is strongly compressed, so the values below aren't those of a film that is free of stress."]}}, "thermal_conductivity": {"method": "Calculated by the harmonic theory of Allen and Feldman, in r²SCAN+rVV10 without spin, by our plane-wave PAW DFT code. That relaxed the cell's atoms again at its volume, to 0.003 eV/Å, and found its force constants by perturbation theory, at 500 eV and the k-point (¼, ¼, ¼). They were interpolated to 4×4×4 wavevectors, with the long-ranged forces of the Born charges. A mode's diffusivity sums its couplings to the others by the heat flux, and we gave that sum's delta function a Gaussian's standard deviation of 2.6 meV, which is four spacings of the lower half of the modes. The modes have Bose–Einstein statistics, and the structure is frozen at every temperature. Anharmonicity, the long free paths of sound waves, any electrons' heat and a film's interfaces are left out.", "known_error": "It failed its check, and can read far too low. For 17 films of silicon nitride, silicon and carbon at room temperature, it gave a median 0.7 of the measured value, and 0.4 to 1.0 for eight in ten. It told them apart no better than one constant does. Hydrogenated silicon came out at a third of the measured value, and a bulk diamond-like carbon at under a tenth. Three carbon films read 0.8 to 1.5 at room temperature, and 0.4 to 0.9 at 100 K.", "cautions": ["Some of these results are doubtful; see the notes after them."], "at_300_k_w_per_m_k": 2.11, "along_x_y_and_z_at_300_k_w_per_m_k": [2.09, 2.16, 2.08], "by_temperature_w_per_m_k": {"100 K": 0.458, "150 K": 0.893, "200 K": 1.34, "250 K": 1.76, "300 K": 2.11, "400 K": 2.64, "500 K": 2.98, "600 K": 3.21}, "notes_on_the_results": {"cautions": ["In this cell, halving or doubling the Gaussian changes the value at 300 K by 12%.", "In this cell, halving or doubling the Gaussian changes the value at 100 K by 41%."]}}, "dielectric_response": {"method": "Perturbation theory in r²SCAN+rVV10 by our DFT code, on a shifted 2×2×2 mesh, with the ions' part from the harmonic modes at Γ. One soft mode can dominate that part in a cell.", "known_error": "These weren't checked against measurements, and defect levels in a quenched cell's gap can inflate them. In 16 cells the electronic constant was a median 7% above that of a method in VASP, and the static one 11%.", "electronic_dielectric_constant": 5.77, "static_dielectric_constant": 9.87, "mean_born_charges_e": {"B": 1.94, "C": -0.53, "N": -2.16}}, "notes_on_the_results": {"remarks": ["2 of the 6 melts ended with crystallites or stacked layers, and are left out."]}, "run_times": ["r²SCAN+rVV10 relaxation, perturbation theory with a field and Allen–Feldman sums in our DFT code (99 atoms): 356 s on 16 vCPUs (AMD EPYC)."]}